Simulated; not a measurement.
{"formula": "CaVSb2O8", "space_group": "Cmmm", "property": "magnetic ground state among collinear orders", "method": {"name": "r²SCAN+U (U = 1 eV on V)", "program": "dft", "known_error": "On oxides and halides with a U in our tests, it told rightly whether a magnet has a net moment or is an antiferromagnet in 158 of 184, missed measured ordered moments by 0.3 μB on average, and gave an order to 10 of 11 that really have none. Its competing phases and elements may have used any of our builds. Put on one zero, their energies agreed within 0.13 meV per atom in nine of ten, but about one magnetic run in fifty ended in another state."}, "notes": ["The moments are spins alone, and a site's is that within a sphere whose radius is about 0.4 of its atom's shortest bond.", "The values with spin–orbit coupling rest on a further run, with no atom moved and the spins started along c. All the others leave it out.", "A U can give moments to a compound with one d electron that really has none, as it does the metal SrVO₃, and VO₂, whose ions really pair."], "caution": "Some of these results are doubtful; see the notes after them.", "structure": {"cell": {"a": 6.561, "b": 6.913, "c": 6.27}, "sites": [["Ca", "2a", 0, 0, 0], ["V", "2d", 0, 0, 0.5], ["Sb", "4l", 0, 0.5, 0.2551], ["O", "4i", 0, 0.3234, 0], ["O", "4j", 0, 0.3031, 0.5], ["O", "8o", 0.2036, 0, 0.2857]], "relaxed_in": "r²SCAN+U (U = 1 eV on V)", "starting_structure": "a calculated one from the Alexandria database"}, "values": {"magnetic_order": "antiferromagnetic", "kind_of_order_is_decided_in_this_method": true, "net_moment_μB_per_formula_unit": 0.0, "site_moments_μB": {"V": [0.81, -0.81]}, "with_spin_orbit": {"sizes_of_spin_moments_μB": {"V": 0.8}}, "without_it_on_the_same_k_points": {"sizes_of_spin_moments_μB": {"V": 0.81}}, "list_of_orders": [{"order": "the ground state's order (spins opposed in all of the V–V pairs at 4.77 Å and all at 6.27 Å)", "energy_meV_per_magnetic_atom": -3.1}, {"order": "spins opposed in all of the V–V pairs at 4.77 Å and none at 6.27 Å", "energy_meV_per_magnetic_atom": -3.0}, {"order": "spins opposed in half of the V–V pairs at 4.77 Å and all at 6.27 Å", "energy_meV_per_magnetic_atom": -1.9}, {"order": "spins opposed in half of the V–V pairs at 4.77 Å and none at 6.27 Å", "energy_meV_per_magnetic_atom": -1.8}, {"order": "parallel spins", "energy_meV_per_magnetic_atom": 0}]}, "ground_state": {"method": "r²SCAN+U", "program": "dft", "energy_above_hull_meV_per_atom": 122}, "notes_on_the_results": {"notes": ["By their coarse meshes of k-points, the list's energies can be several meV off.", "Spins are opposed in all of the V–V pairs at 4.77 Å and in all at 6.27 Å.", "This is the lowest state found from seven collinear starts. The list's distances and energies, per V, are from rougher runs with fewer k-points, on the structure relaxed from parallel spins. With the full k-points, and relaxed only where that promised a gain, this state lies 3.1 meV per V below parallel spins. Relaxing this order promised next to no gain, so its structure is the one to which the parallel start relaxed. The list leaves out further states, from −0.1 up.", "The electrons with a U may settle in several states, and this is the lowest that a search found in this cell. A run that starts from free atoms' orbitals, with high parallel spins, ends instead in another insulating state. That lies 10 meV per atom above the lowest state that a search of the orbitals finds, with both on a starting guess that a learned potential had relaxed and DFT hadn't."]}}